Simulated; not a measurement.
{"formula": "Zn4Si2O7(OH)2·H2O", "space_group": "Imm2", "property": "Raman spectrum", "method": {"name": "harmonic modes at Γ, from force constants, Born charges and Raman tensors by perturbation theory in r²SCAN, with Placzek's formula for a powder's areas at 532 nm and 300 K, off resonance", "program": "The DFT code, with our own scripts for the modes, their symmetries and their areas", "known_error": "In our tests on 40 insulators, half of 110 measured Raman lines were met within 1.4%, and nine in ten within 7%; the line of largest area was the one that is measured strongest in 8 of 10 crystals (whose spectra we took from memory), and no efficiency was set against a measured one."}, "notes": ["Strongest means of largest area. Widths aren't calculated, and a narrow line may stand taller.", "Only a few kinds of bond are examined in naming a mode's motion, so it may also stretch others.", "Polar modes are given at their transverse frequencies, with only the Raman area that is scattered within about 15 cm⁻¹ of those. Their longitudinal and oblique waves scatter at other frequencies, and are left out of the lines, the total and the shares.", "Stability away from Γ wasn't calculated.", "The remaining notes are on the crystal's structure and ground state.", "The gap in r²SCAN is typically 20 to 30% too narrow, by our tests."], "structure": {"cell": {"a": 8.423, "b": 10.719, "c": 5.089}, "sites": [["Zn", "8e", 0.2029, 0.1623, 0], ["H", "4c", 0.3778, 0, 0.1736], ["H", "4c", 0.411, 0, 0.6481], ["Si", "4d", 0, 0.1465, 0.507], ["O", "2a", 0, 0, 0.5937], ["O", "2b", 0, 0.5, 0.0269], ["O", "4c", 0.3042, 0, 0.0276], ["O", "4d", 0, 0.165, 0.191], ["O", "8e", 0.1599, 0.2061, 0.6343]], "relaxed_in": "r²SCAN", "starting_structure": "a measured one from the Crystallography Open Database"}, "values": {"lines_allowed_by_symmetry": 57, "strongest_line_cm-1": 3643, "strongest_line_percent_of_area": 28, "strongest_line_efficiency_1e-9_per_cm_per_sr": 37, "total_efficiency_1e-9_per_cm_per_sr": 130, "lines": [{"frequency_cm-1": 67, "symmetry": "B1", "area_percent_of_strongest": 23, "kinetic_energy_and_motion": "O 80%, H 17%; shifts H₂O groups"}, {"frequency_cm-1": 72, "symmetry": "B2", "area_percent_of_strongest": "<1", "kinetic_energy_and_motion": "O 91%; shifts H₂O groups"}, {"frequency_cm-1": 80, "symmetry": "A2", "area_percent_of_strongest": "<1", "kinetic_energy_and_motion": "Zn 86%"}, {"frequency_cm-1": 106, "symmetry": "B1", "area_percent_of_strongest": "<1", "kinetic_energy_and_motion": "O 51%, Zn 44%"}, {"frequency_cm-1": 111, "symmetry": "A1", "area_percent_of_strongest": 6, "kinetic_energy_and_motion": "O 82%"}, {"frequency_cm-1": 122, "symmetry": "A2", "area_percent_of_strongest": "<1", "kinetic_energy_and_motion": "O 74%, Zn 15%; turns Si₂O₇ groups"}, {"frequency_cm-1": 131, "symmetry": "B1", "area_percent_of_strongest": 14, "kinetic_energy_and_motion": "O 81%; shifts OH groups"}, {"frequency_cm-1": 132, "symmetry": "B2", "area_percent_of_strongest": 1, "kinetic_energy_and_motion": "Zn 55%, O 31%"}, {"frequency_cm-1": 133, "symmetry": "A2", "area_percent_of_strongest": "<1", "kinetic_energy_and_motion": "Zn 87%"}, {"frequency_cm-1": 138, "symmetry": "A1", "area_percent_of_strongest": 13, "kinetic_energy_and_motion": "O 74%, Zn 21%"}, {"frequency_cm-1": 156, "symmetry": "B1", "area_percent_of_strongest": 5, "kinetic_energy_and_motion": "O 87%"}, {"frequency_cm-1": 165, "symmetry": "B2", "area_percent_of_strongest": 3, "kinetic_energy_and_motion": "Zn 70%"}, {"frequency_cm-1": 167, "symmetry": "A1", "area_percent_of_strongest": 17, "kinetic_energy_and_motion": "Zn 68%, O 28%"}, {"frequency_cm-1": 169, "symmetry": "A2", "area_percent_of_strongest": "<1", "kinetic_energy_and_motion": "Zn 82%, O 18%"}, {"frequency_cm-1": 189, "symmetry": "B1", "area_percent_of_strongest": "<1", "kinetic_energy_and_motion": "Zn 81%"}, {"frequency_cm-1": 205, "symmetry": "A1", "area_percent_of_strongest": 1, "kinetic_energy_and_motion": "Zn 74%, O 22%"}, {"frequency_cm-1": 216, "symmetry": "A1", "area_percent_of_strongest": 2, "kinetic_energy_and_motion": "O 91%"}, {"frequency_cm-1": 219, "symmetry": "B2", "area_percent_of_strongest": "<1", "kinetic_energy_and_motion": "Zn 57%, O 40%"}, {"frequency_cm-1": 231, "symmetry": "B1", "area_percent_of_strongest": 4, "kinetic_energy_and_motion": "H 59%, Zn 27%"}, {"frequency_cm-1": 249, "symmetry": "B1", "area_percent_of_strongest": "<1", "kinetic_energy_and_motion": "O 53%, Zn 39%"}, {"frequency_cm-1": 275, "symmetry": "B2", "area_percent_of_strongest": "<1", "kinetic_energy_and_motion": "O 83%; bends Si₂O₇ groups"}, {"frequency_cm-1": 276, "symmetry": "A1", "area_percent_of_strongest": 2, "kinetic_energy_and_motion": "O 63%, Zn 30%"}, {"frequency_cm-1": 322, "symmetry": "A1", "area_percent_of_strongest": 4, "kinetic_energy_and_motion": "O 83%; bends Si₂O₇ groups"}, {"frequency_cm-1": 341, "symmetry": "A2", "area_percent_of_strongest": "<1", "kinetic_energy_and_motion": "H 89%; turns H₂O groups"}, {"frequency_cm-1": 362, "symmetry": "B2", "area_percent_of_strongest": "<1", "kinetic_energy_and_motion": "O 42%, Si 34%, Zn 23%"}, {"frequency_cm-1": 379, "symmetry": "B1", "area_percent_of_strongest": "<1", "kinetic_energy_and_motion": "O 61%, H 22%, Zn 15%; shifts OH groups"}, {"frequency_cm-1": 391, "symmetry": "A2", "area_percent_of_strongest": "<1", "kinetic_energy_and_motion": "O 55%, Si 36%; bends Si₂O₇ groups"}, {"frequency_cm-1": 394, "symmetry": "A1", "area_percent_of_strongest": 12, "kinetic_energy_and_motion": "O 72%, Zn 24%; shifts OH groups"}, {"frequency_cm-1": 430, "symmetry": "B2", "area_percent_of_strongest": "<1", "kinetic_energy_and_motion": "O 52%, Si 40%; bends Si₂O₇ groups"}, {"frequency_cm-1": 434, "symmetry": "B1", "area_percent_of_strongest": "<1", "kinetic_energy_and_motion": "O 70%, Si 17%; stretches Zn–O"}, {"frequency_cm-1": 454, "symmetry": "A1", "area_percent_of_strongest": 8, "kinetic_energy_and_motion": "O 83%; bends Si₂O₇ groups"}, {"frequency_cm-1": 507, "symmetry": "A2", "area_percent_of_strongest": "<1", "kinetic_energy_and_motion": "O 82%; bends Si₂O₇ groups"}, {"frequency_cm-1": 519, "symmetry": "A2", "area_percent_of_strongest": "<1", "kinetic_energy_and_motion": "O 86%; shifts OH groups"}, {"frequency_cm-1": 520, "symmetry": "B2", "area_percent_of_strongest": "<1", "kinetic_energy_and_motion": "O 69%, H 19%; shifts OH groups"}, {"frequency_cm-1": 553, "symmetry": "A1", "area_percent_of_strongest": "<1", "kinetic_energy_and_motion": "O 62%, Si 33%; bends Si₂O₇ groups"}, {"frequency_cm-1": 556, "symmetry": "B1", "area_percent_of_strongest": 1, "kinetic_energy_and_motion": "O 70%, H 26%; stretches Zn–O"}, {"frequency_cm-1": 566, "symmetry": "B2", "area_percent_of_strongest": 1, "kinetic_energy_and_motion": "H 67%, O 28%; turns H₂O groups"}, {"frequency_cm-1": 574, "symmetry": "B1", "area_percent_of_strongest": 2, "kinetic_energy_and_motion": "O 68%, H 25%; bends Si₂O₇ groups"}, {"frequency_cm-1": 593, "symmetry": "A2", "area_percent_of_strongest": "<1", "kinetic_energy_and_motion": "O 90%; bends Si₂O₇ groups"}, {"frequency_cm-1": 601, "symmetry": "B1", "area_percent_of_strongest": 3, "kinetic_energy_and_motion": "O 51%, H 38%; stretches Zn–O"}, {"frequency_cm-1": 609, "symmetry": "B2", "area_percent_of_strongest": "<1", "kinetic_energy_and_motion": "O 76%; bends Si₂O₇ groups"}, {"frequency_cm-1": 672, "symmetry": "A1", "area_percent_of_strongest": 14, "kinetic_energy_and_motion": "O 52%, Si 48%; stretches Si–O symmetrically"}, {"frequency_cm-1": 766, "symmetry": "A1", "area_percent_of_strongest": 3, "kinetic_energy_and_motion": "H 96%; turns OH groups"}, {"frequency_cm-1": 861, "symmetry": "B2", "area_percent_of_strongest": "<1", "kinetic_energy_and_motion": "O 89%; stretches Si–O symmetrically"}, {"frequency_cm-1": 926, "symmetry": "A2", "area_percent_of_strongest": "<1", "kinetic_energy_and_motion": "H 84%; turns OH groups"}, {"frequency_cm-1": 929, "symmetry": "B1", "area_percent_of_strongest": 1, "kinetic_energy_and_motion": "O 60%, Si 40%; stretches Si–O antisymmetrically"}, {"frequency_cm-1": 935, "symmetry": "A1", "area_percent_of_strongest": 34, "kinetic_energy_and_motion": "O 74%, Si 26%; stretches Si–O symmetrically"}, {"frequency_cm-1": 938, "symmetry": "A1", "area_percent_of_strongest": 2, "kinetic_energy_and_motion": "O 59%, Si 41%; stretches Si–O antisymmetrically"}, {"frequency_cm-1": 941, "symmetry": "B2", "area_percent_of_strongest": "<1", "kinetic_energy_and_motion": "O 60%, Si 38%; stretches Si–O antisymmetrically"}, {"frequency_cm-1": 984, "symmetry": "A2", "area_percent_of_strongest": 4, "kinetic_energy_and_motion": "O 56%, Si 37%; stretches Si–O antisymmetrically"}, {"frequency_cm-1": 999, "symmetry": "B2", "area_percent_of_strongest": "<1", "kinetic_energy_and_motion": "H 89%; turns OH groups"}, {"frequency_cm-1": 1085, "symmetry": "B2", "area_percent_of_strongest": "<1", "kinetic_energy_and_motion": "O 82%, Si 17%; stretches Si–O antisymmetrically"}, {"frequency_cm-1": 1662, "symmetry": "A1", "area_percent_of_strongest": 2, "kinetic_energy_and_motion": "H 92%; bends H₂O groups"}, {"frequency_cm-1": 3643, "symmetry": "A1", "area_percent_of_strongest": 100, "kinetic_energy_and_motion": "H 96%; stretches O–H symmetrically"}, {"frequency_cm-1": 3682, "symmetry": "B1", "area_percent_of_strongest": 1, "kinetic_energy_and_motion": "H 94%; stretches O–H"}, {"frequency_cm-1": 3698, "symmetry": "B1", "area_percent_of_strongest": 33, "kinetic_energy_and_motion": "H 93%; stretches O–H antisymmetrically"}, {"frequency_cm-1": 3725, "symmetry": "A1", "area_percent_of_strongest": 32, "kinetic_energy_and_motion": "H 94%; stretches O–H"}], "optical_modes_by_where_symmetry_allows_them": {"Raman": "11A2", "Raman and infrared": "17A1 + 15B1 + 14B2"}, "mean_electronic_permittivity": 2.67}, "ground_state": {"method": "r²SCAN", "program": "dft", "energy_above_hull_meV_per_atom": 14, "magnetic_order": "none"}, "notes_on_the_results": {"notes": ["In the vibration at 3643 cm⁻¹, with the largest move of an atom taken as 0.1 Å, the first-order changes of length include +0.04 to +0.10 Å for O–H (0.97 Å long).", "For the three strongest lines, the sites with at least 15% of the kinetic energy are: H2 (86%) in the A1 line at 3643 cm⁻¹; O5 (51%), Si (26%) and O4 (23%) in the A1 line at 935 cm⁻¹; H2 (70%) and H1 (23%) in the B1 line at 3698 cm⁻¹. An element's sites are numbered in the structure's order."]}, "run_times": {"this_property": ["r²SCAN DFPT Γ-point phonons, permittivity and Born charges with their ground state (20 atoms, 45 k-points, further k-points of its own for the field's response): 1.9 min on 4 vCPUs (Intel Xeon 6975P-C).", "r²SCAN DFPT Raman tensors and χ⁽²⁾ with their ground state (20 atoms, 3×3×3 k-mesh, 5×5×5 k-mesh for the density and further k-points of its own for the field's response): 89 s on 16 vCPUs (Intel Xeon).", "Together these used 32 vCPU-minutes."]}}